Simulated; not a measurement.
{"formula": "TiVF6", "space_group": "Fm-3m", "property": "electronic permittivity and Born charges", "method": {"name": "HSE06 perturbation theory, with the ions held, on the structure from r²SCAN+U (U = 1.4 eV on Ti and 1 eV on V), in its magnetic order", "program": "dft", "known_error": "In our tests of HSE06 on 15 magnetic insulators, beside four in which it gave no value or didn't finish, the electronic permittivity was typically 6% from the measured one, and no crystal's mean error was much over 10%, except in two compounds of Eu, whose values were 20 and 51% too high."}, "notes": ["The indices and the reflectance, at normal incidence, hold well below the gap and above the vibrations, and the polarisability is by Clausius and Mossotti's relation.", "Tensors have x along a and y in the plane of a and b, and a Born tensor is that of the atom at its site's listed position, with a row for each direction of the field.", "The remaining notes are on the crystal's structure and ground state.", "In our tests on five chlorides and bromides, the gap in r²SCAN with a U was up to 1.5 eV too narrow. We have tested no fluoride, whose gap may be several eV too narrow.", "r²SCAN+U can choose the wrong magnetic order, or give one to a crystal that really has none."], "caution": "Some of these results are doubtful; see the notes after them.", "structure": {"cell": {"a": 7.827}, "sites": [["Ti", "4a", 0, 0, 0], ["V", "4b", 0.5, 0.5, 0.5], ["F", "24e", 0.2411, 0, 0]], "relaxed_in": "r²SCAN+U (U = 1.4 eV on Ti and 1 eV on V)", "starting_structure": "a guess, made by putting other elements into another crystal's structure, and relaxing or resizing it with learned potentials"}, "values": {"electronic_permittivity": 4.46, "refractive_index": 2.11, "principal_refractive_indices": [2.111, 2.111, 2.111], "birefringence": 0.0, "reflectance_below_the_gap": 0.128, "electronic_polarisability_Å3_per_formula_unit": 15.3, "electronic_permittivity_tensor": [[4.46, 0, 0], [0, 4.46, 0], [0, 0, 4.46]], "born_charges_e": [{"site": "Ti", "mean": 5.76}, {"site": "V", "mean": 1.57}, {"site": "F", "mean": -1.22, "tensor": [[-2.56, 0, 0], [0, -0.55, 0], [0, 0, -0.55]]}]}, "ground_state": {"method": "r²SCAN+U", "program": "dft", "energy_above_hull_meV_per_atom": 0, "magnetic_order": "ferromagnetic", "kind_of_order_is_decided_in_this_method": false}, "notes_on_the_results": {"notes": ["Where the gap without exact exchange is narrow or closed, as it is here, HSE06's electronic permittivity can be far off.", "The structure's stability wasn't tested in HSE06. In r²SCAN+U a vibration at Γ is imaginary, at 32i cm⁻¹.", "The remaining notes are on the crystal's structure and ground state.", "The magnetic order is undecided, since the lowest states are too close to rank with confidence."]}, "run_times": {"this_property": ["HSE06 single point (8 atoms, 4×4×4 k-mesh, spin-polarised): 11 s on 16 vCPUs (AMD EPYC).", "HSE06 DFPT permittivity and Born charges with their ground state (8 atoms, 4×4×4 k-mesh, further k-points of its own for the field's response, spin-polarised): 1.9 min on 16 vCPUs (AMD EPYC).", "Together these used 34 vCPU-minutes."]}}